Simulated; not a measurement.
{"material": "amorphous Sn₅₄Zn₃₁Zr₈In₇ oxide", "family": "amorphous oxide semiconductors", "design": {"base": "Sn", "second": "In", "second_percent": 7, "third": "Zr", "third_percent": 8, "fourth": "Zn", "fourth_percent": 31}, "nominal_atomic_percent": {"In": 2.64, "O": 62.34, "Sn": 20.34, "Zn": 11.68, "Zr": 3.01}, "method": "One cell of this glass, which learned potentials quenched from the melt and DFT then relaxed. One cell's values scatter about the glass's. Springs kept the hot anions from pairing. So fast a quench leaves more disorder than a real glass has, and the composition may really crystallise or unmix. VASP then calculated the cells in r²SCAN+rVV10 at one k-point, without spin. A cell counts as relaxed if no force is over 0.15 eV/Å. A learned potential proposes how the ions follow a strain or a field, and directions in which it slides are pinned. That can leave one cell's modulus a fifth too high. The moduli are Voigt's averages, an upper bound. Neighbours are counted within 1.32 times the cation's usual distance to its three nearest anions, and their means are over the cations. The mean bond length averages each kind of bond's median. The formation energy is from the elements' crystals and molecules, whose runs had their own cutoff and k-meshes, with no correction. The electrons' responses are plain r²SCAN's. ε∞ is from our DFT code, by perturbation theory on a 3×3×3 mesh, with the cells as VASP had relaxed them. The ions' part of κ is VASP's, with Born charges from a finite field at one k-point. The spectrum is VASP's, of independent electrons on a 3×3×3 mesh, with the empty bands raised by HSE06's shift. Tauc's line is fitted where α is 30,000 to 200,000 per cm, and no gap is given where it ends well below the cells' lowest transitions. The index is at 633 nm, from our DFT code's ε∞, with that spectrum's dispersion.", "check_against_measurements": {"summary": "Against measurements on dense films and bulk glasses of oxides and oxynitrides, this method's mean error, and its root-mean-square error in a change, were: density 1% low and 5% (45 cases); Young's modulus 18% low and 21% (29 cases); index 1% high and 3% (34 cases); dielectric constant κ 3% low and 37% (76 cases); Tauc gap 13% low and 23% (31 cases, and 1 with no value). Over amorphous materials of all sorts, they were 1% high and 2% for 50 bond lengths, and 1% high and 13% for 53 coordination numbers. No formation energy or thermal conductivity was compared. Those cases had ε∞ from VASP's finite field at one k-point, so the index and κ with our DFT code's ε∞ haven't been compared with measurements.", "properties": {"density": {"bar": "met", "least_change_taken_as_resolved": "12%"}, "Young's modulus": {"bar": "missed, with an error in a change of 21% (23% among films), against a bar of 11% and 64% for predicting no change", "least_change_taken_as_resolved": "26%"}, "refractive index": {"bar": "missed, with an error in a change of 4.1% among films, against a bar of 3.5% and 19% for predicting no change", "least_change_taken_as_resolved": "7%"}, "dielectric constant κ": {"bar": "missed, with an error in a change of 37% (45% among films), against a bar of 15% and 90% for predicting no change", "least_change_taken_as_resolved": "57%"}, "mean bond length": {"bar": "missed, with an error in a change of 2.7% among films, against a bar of 2% and 22% for predicting no change", "least_change_taken_as_resolved": "4%"}, "mean coordination number": {"bar": "missed, with an error in a change of 13% (15% among films), against a bar of 10% and 69% for predicting no change", "least_change_taken_as_resolved": "17%"}}}, "atoms_in_the_cell": {"In": 2, "O": 63, "Sn": 21, "Zn": 12, "Zr": 3}, "density_g_per_cm3": 6.195, "youngs_modulus_gpa": 122.977, "mean_coordination": 5.211, "mean_bond_length_angstrom": 2.052, "formation_energy_ev_per_atom": -1.87, "static_dielectric_constant": 16.34, "refractive_index": 2.111, "bulk_modulus_gpa": 117.624, "shear_modulus_gpa": 46.38, "electronic_dielectric_constant": 4.249, "hse06_gap_between_levels_at_gamma_ev": 2.322, "failures": [], "structure_from_the_learned_potential": {"cubic_cell_side_angstrom": 10.89, "positions_angstrom": {"In": [[0.89, 8.131, 1.792], [10.811, 3.65, 1.386]], "O": [[1.945, 7.527, 6.651], [0.652, 2.583, 8.756], [3.385, 6.743, 8.786], [9.129, 6.406, 8.361], [0.106, 8.33, 9.215], [8.902, 7.2, 10.777], [3.611, 3.006, 2.745], [8.252, 9.165, 4.2], [5.413, 10.535, 3.953], [4.052, 9.792, 7.083], [1.143, 10.516, 7.817], [3.932, 1.41, 5.415], [1.968, 3.426, 0.609], [9.13, 0.435, 6.424], [1.678, 5.112, 5.438], [9.978, 0.244, 9.287], [6.107, 7.099, 7.837], [6.279, 7.276, 10.839], [3.232, 4.063, 8.426], [9.367, 3.893, 3.047], [2.171, 10.237, 4.929], [7.083, 3.486, 1.066], [7.492, 2.027, 4.904], [9.915, 4.56, 10.608], [8.742, 2.815, 8.208], [9.858, 8.433, 6.277], [5.346, 10.104, 9.707], [10.209, 3.44, 6.083], [6.589, 9.609, 6.24], [10.236, 0.043, 3.49], [1.022, 7.825, 3.883], [4.34, 2.335, 10.565], [8.083, 9.889, 0.867], [9.674, 7.692, 2.419], [1.972, 0.908, 10.669], [0.772, 2.636, 3.345], [3.656, 5.928, 3.337], [3.971, 5.976, 6.133], [4.11, 5.465, 0.641], [0.098, 9.904, 0.886], [7.832, 1.022, 2.592], [2.221, 0.383, 2.609], [7.781, 4.798, 6.61], [1.192, 6.592, 0.382], [3.491, 1.298, 8.337], [0.515, 5.488, 8.176], [4.573, 0.084, 1.487], [6.259, 8.624, 2.436], [9.934, 5.94, 5.072], [1.104, 1.51, 6.059], [2.973, 8.678, 1.799], [7.109, 4.84, 9.719], [7.21, 1.4, 10.07], [9.65, 2.008, 0.698], [5.951, 3.958, 3.69], [6.505, 6.728, 4.892], [7.071, 6.003, 2.113], [6.291, 1.229, 7.478], [5.495, 3.712, 6.453], [2.563, 9.048, 9.963], [7.734, 9.047, 8.692], [0.94, 5.109, 2.631], [4.132, 8.302, 4.477]], "Sn": [[9.519, 0.225, 1.608], [1.037, 0.863, 4.164], [3.539, 9.873, 3.348], [2.739, 0.378, 6.703], [2.65, 6.917, 4.815], [6.255, 8.681, 4.491], [0.843, 10.191, 9.874], [9.872, 7.869, 4.407], [7.572, 3.039, 3.039], [6.102, 5.248, 0.513], [5.337, 1.148, 9.261], [0.113, 4.272, 4.371], [2.438, 5.549, 7.465], [2.449, 2.644, 9.49], [5.9, 5.668, 6.501], [2.828, 4.701, 2.024], [7.309, 2.804, 6.732], [10.589, 6.432, 9.881], [7.5, 7.082, 9.255], [7.828, 7.824, 1.475], [9.739, 5.169, 6.966]], "Zn": [[5.613, 5.85, 3.404], [4.007, 9.607, 0.179], [5.755, 9.165, 7.986], [2.98, 6.942, 10.581], [8.522, 0.286, 4.587], [3.145, 8.477, 8.091], [4.58, 3.019, 4.682], [8.464, 9.575, 6.946], [8.159, 10.543, 9.812], [6.405, 10.635, 2.049], [5.528, 0.373, 5.845], [0.489, 8.601, 7.34]], "Zr": [[10.459, 1.475, 7.572], [3.222, 1.607, 1.319], [8.35, 3.132, 10.245]]}}, "structure_relaxed_by_dft": {"cubic_cell_side_angstrom": 10.868, "positions_angstrom": {"In": [[0.887, 8.096, 1.789], [10.783, 3.653, 1.387]], "O": [[1.952, 7.52, 6.646], [0.628, 2.607, 8.759], [3.404, 6.714, 8.769], [9.112, 6.4, 8.329], [0.113, 8.308, 9.204], [8.879, 7.185, 10.75], [3.592, 3.013, 2.752], [8.236, 9.144, 4.151], [5.398, 10.523, 3.939], [4.054, 9.778, 7.063], [1.127, 10.503, 7.807], [3.909, 1.41, 5.401], [1.956, 3.426, 0.604], [9.106, 0.452, 6.416], [1.677, 5.096, 5.426], [9.956, 0.248, 9.285], [6.089, 7.082, 7.808], [6.249, 7.259, 10.807], [3.223, 4.038, 8.393], [9.34, 3.887, 3.05], [2.16, 10.202, 4.928], [7.056, 3.475, 1.064], [7.474, 2.024, 4.893], [9.888, 4.555, 10.581], [8.723, 2.826, 8.189], [9.839, 8.447, 6.249], [5.343, 10.07, 9.691], [10.192, 3.418, 6.067], [6.596, 9.592, 6.217], [10.216, 0.026, 3.487], [1.021, 7.827, 3.883], [4.338, 2.346, 10.55], [8.067, 9.86, 0.87], [9.655, 7.649, 2.408], [1.961, 0.908, 10.651], [0.764, 2.623, 3.343], [3.636, 5.936, 3.316], [3.969, 5.948, 6.104], [4.097, 5.446, 0.631], [0.106, 9.879, 0.901], [7.819, 1.031, 2.576], [2.223, 0.382, 2.61], [7.769, 4.782, 6.573], [1.197, 6.558, 0.383], [3.475, 1.289, 8.334], [0.523, 5.476, 8.159], [4.57, 0.09, 1.474], [6.23, 8.595, 2.421], [9.915, 5.933, 5.072], [1.105, 1.513, 6.052], [2.973, 8.649, 1.794], [7.091, 4.825, 9.677], [7.19, 1.392, 10.066], [9.648, 2.004, 0.688], [5.934, 3.966, 3.697], [6.509, 6.72, 4.872], [7.066, 5.979, 2.097], [6.278, 1.221, 7.48], [5.472, 3.693, 6.465], [2.571, 9.029, 9.945], [7.726, 9.019, 8.679], [0.927, 5.114, 2.635], [4.131, 8.285, 4.475]], "Sn": [[9.502, 0.228, 1.603], [1.032, 0.851, 4.163], [3.535, 9.852, 3.344], [2.732, 0.376, 6.693], [2.646, 6.911, 4.809], [6.244, 8.669, 4.474], [0.845, 10.164, 9.868], [9.854, 7.855, 4.391], [7.544, 3.043, 3.039], [6.084, 5.233, 0.498], [5.317, 1.135, 9.257], [0.112, 4.263, 4.364], [2.442, 5.534, 7.445], [2.431, 2.642, 9.477], [5.898, 5.65, 6.468], [2.809, 4.703, 2.012], [7.289, 2.792, 6.719], [10.567, 6.417, 9.859], [7.479, 7.056, 9.227], [7.812, 7.804, 1.474], [9.72, 5.14, 6.957]], "Zn": [[5.589, 5.862, 3.378], [4.028, 9.55, 0.199], [5.751, 9.14, 7.963], [2.988, 6.938, 10.562], [8.493, 0.281, 4.575], [3.151, 8.461, 8.083], [4.547, 3.031, 4.682], [8.45, 9.572, 6.952], [8.137, 10.518, 9.795], [6.401, 10.618, 2.023], [5.519, 0.377, 5.837], [0.487, 8.585, 7.321]], "Zr": [[10.444, 1.471, 7.562], [3.213, 1.61, 1.319], [8.337, 3.119, 10.221]]}}, "run_times": ["r²SCAN response to a field in our DFT code, 4 runs (98 to 101 atoms): 27 to 32 s each on one H100."]}